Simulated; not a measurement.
{"formula": "Ba3LaFe2O9", "space_group": "P-3m1", "property": "relaxed structure and formation energy", "method": {"name": "r²SCAN+U (U = 2.5 eV on Fe)", "program": "dft", "known_error": "On oxides and halides with a U in our tests, it missed measured formation enthalpies by 0.03 eV per atom and volumes by 1% on average. Its competing phases and elements may have used any of our builds. Put on one zero, their energies agreed within 0.13 meV per atom in nine of ten, but about one magnetic run in fifty ended in another state."}, "notes": ["A learned potential took the relaxation's first steps, and DFT finished it. No distortion of lower symmetry was looked for, except any that an order of spins or orbitals brings, so the crystal may be unstable against one.", "The hull is built from a list of measured and predicted phases of these elements, in the same method. Most of those were relaxed by a learned potential and then loosely by DFT, which in a few left the potential's cell as it was.", "The energies of the metals with a U, and of O₂, F₂ and Cl₂, each have a shift that is fitted to measured formation enthalpies.", "The states at the Fermi level are averaged over about 0.1 eV.", "A label such as Ba1 counts that element's sites, in the structure's order.", "The formation energy is relative to bcc Ba, double hcp La, Fe's fitted energy and O₂'s fitted energy.", "Our list of phases has no other structure of this formula, so none was compared.", "r²SCAN+U can choose the wrong magnetic order, or give one to a crystal that really has none."], "caution": "Some of these results are doubtful; see the notes after them.", "structure": {"cell": {"a": 5.804, "c": 7.287}, "sites": [["Ba", "1a", 0, 0, 0], ["Ba", "2d", "1/3", "2/3", 0.3051], ["La", "1b", 0, 0, 0.5], ["Fe", "2d", "1/3", "2/3", 0.8418], ["O", "3e", 0.5, 0, 0], ["O", "6i", 0.181, 0.819, 0.6952]], "relaxed_in": "r²SCAN+U (U = 2.5 eV on Fe)", "before_relaxation": {"source": "a calculated one from the Alexandria database", "space_group": "P-3m1", "cell": {"a": 5.898, "c": 7.363}, "sites": [["Ba", "1a", 0, 0, 0], ["Ba", "2d", "1/3", "2/3", 0.3077], ["La", "1b", 0, 0, 0.5], ["Fe", "2d", "1/3", "2/3", 0.8405], ["O", "3e", 0.5, 0, 0], ["O", "6i", 0.179, 0.821, 0.692]]}}, "values": {"formation_energy_eV_per_atom": -2.451, "energy_above_hull_meV_per_atom": 76, "band_gap_eV": 0.0, "states_at_fermi_level_per_eV_per_atom": 0.17, "unenhanced_sommerfeld_coefficient_mJ_per_K2_per_mol_of_atoms": 0.4, "density_g_per_cm3": 6.3, "volume_Å3_per_atom": 14.17, "magnetic_order": "ferromagnetic", "kind_of_order_is_decided_in_this_method": true, "net_moment_μB_per_formula_unit": 7.0, "dimensions_of_bonding": 3, "is_polar": false, "nearest_neighbours_Å": {"Fe–O": 1.87, "La–O": 2.31, "Ba–O": 2.78}, "neighbours": {"Ba1": "12 O (6 at 2.87 and 6 at 2.90 Å) [BaO₁₂ cuboctahedron]", "Ba2": "12 O (3 at 2.78, 6 at 2.91 and 3 at 3.23 Å) [BaO₁₂ cuboctahedron]", "La": "6 O at 2.31 Å [LaO₆ octahedron, angles 86 to 94°]", "Fe": "6 O (3 at 1.87 and 3 at 2.03 Å) [FeO₆ octahedron]", "O1": "2 Fe at 2.03 Å (180° apart) and 4 Ba (2 at 2.78 and 2 at 2.90 Å)", "O2": "1 Fe at 1.87 Å, 1 La at 2.31 Å and 4 Ba (1 at 2.87, 2 at 2.91 and 1 at 3.23 Å)"}, "shortest_distances_of_other_pairs_Å": {"Ba–Fe": 3.38, "Ba–La": 3.64}, "lowest_mixture_of_other_formulas": [{"formula": "BaLa2Fe2O7", "space_group": "I4/mmm", "share_of_atoms": 0.4, "formation_energy_eV_per_atom": -2.886, "structure_is_from": "the Materials Project"}, {"formula": "Ba2FeO4", "space_group": "I4/mmm", "share_of_atoms": 0.233, "formation_energy_eV_per_atom": -2.434, "structure_is_by_analogy": true}, {"formula": "BaO2", "space_group": "I4/mmm", "share_of_atoms": 0.2, "formation_energy_eV_per_atom": -2.186, "structure_is_from": "the Materials Project"}, {"formula": "BaFeO3", "space_group": "R3m", "share_of_atoms": 0.167, "formation_energy_eV_per_atom": -2.208}], "energy_above_that_mixture_meV_per_atom": 76}, "notes_on_the_results": {"notes": ["Through its 12 O, Ba1 shares faces with 6 Ba, 2 La and 6 Fe, and corners with 12 Ba. Through its 12 O, Ba2 shares faces with 6 Ba, 3 La and 5 Fe, and corners with 12 Ba. Through its 6 O, La shares faces with 8 Ba, and corners with 6 Fe. Through its 6 O, Fe shares faces with 8 Ba, and corners with 3 La and 3 Fe (Fe–O–Fe 180°).", "The Ba₂FeO₄ in the mixture lies 25 meV per atom below a measured form, which is in space group P2_1/c (COD 4318033).", "The Fe ions lie on a symmetry axis and, by a rough count from the net moment, may have their d level partly filled, and no run started from a Jahn–Teller distortion that alternates from ion to ion. So r²SCAN+U could have missed a gap that needs such a distortion, or an order of the orbitals or charges.", "Occupations of the d shells' natural orbitals, out of 1 for each spin, with U = 2.5 eV on Fe: Fe, majority 1.00 × 2, 0.99, 0.83 × 2 and minority 0.35 × 2, 0.16 × 3.", "The electrons with a U may settle in several states, and this is the lowest that a search found in this cell.", "The crystal comes out as a metal with its U, which suits insulators: a U favours moments, and an order of charges or orbitals that would open a gap can be missed."]}, "run_times": {"relaxation_and_ground_state": ["The learned potential PET-OMat, first guess at the structure, which DFT may not use (15 atoms): 11 s on 4 vCPUs (AMD EPYC).", "r²SCAN+U single point, 16 runs (15 atoms): from 10 s (36 k-points, spin-polarised, light settings) to 38 s (4×4×4 k-mesh, spin-polarised) on 4 vCPUs (AMD EPYC), summing to 6.0 min.", "r²SCAN+U single point, 13 runs (spin-polarised): from 11 s (30 atoms, 72 k-points, light settings) to 1.7 min (60 atoms, 144 k-points) on 16 vCPUs (AMD EPYC), summing to 6.0 min.", "r²SCAN+U search for the lowest filling of the orbitals, 2 runs (15 atoms, 18 k-points, spin-polarised, light settings): 14 s to 1.7 min each on 4 vCPUs (AMD EPYC).", "r²SCAN+U relaxation, 4 runs (spin-polarised): from 22 s (15 atoms, 240 k-points, 7 steps) to 2.2 min (60 atoms, 54 k-points, 7 steps) on 16 vCPUs (AMD EPYC), summing to 3.8 min.", "r²SCAN+U single point with band energies, 2 runs (15 atoms, 576 k-points, spin-polarised): 22 s (bands at 39 k-points) and 30 s (bands at 117 k-points) on 16 vCPUs (AMD EPYC).", "Together these used 3.4 vCPU-hours."]}}